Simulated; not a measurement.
{"formula": "Pd3BiP", "space_group": "Imma", "property": "plasma frequency and Fermi velocity", "method": {"name": "r²SCAN", "program": "The DFT code and BoltzTraP2 26.3.1", "known_error": "In our tests on 28 metals, its plasma frequencies missed the measured ones by 13% in the median and were mostly too high, most of all in the magnets Fe and FeSn, at 1.7 and 2.6 times the measured."}, "notes": ["BoltzTraP2 interpolated the bands from 1269 irreducible k-points. The sums over the Fermi surface are at 300 K, without spin–orbit coupling. The plasma frequency is Drude's, unscreened. All electrons are taken to have one mean free path λ, which isn't calculated. Correlations that make electrons heavier are left out."], "structure": {"cell": {"a": 5.96, "b": 9.44, "c": 6.633}, "sites": [["Pd", "4e", 0, 0.25, 0.0249], ["Pd", "8g", 0.25, 0.5739, 0.25], ["Bi", "4e", 0, 0.25, 0.4655], ["P", "4a", 0, 0, 0]], "relaxed_in": "r²SCAN", "starting_structure": "a calculated one from the Alexandria database"}, "values": {"plasma_frequency_eV": 4.31, "rms_fermi_velocity_1e5_m_per_s": 6.21, "resistivity_times_mean_free_path_1e-16_ohm_m2": 17.3, "lowest_plasma_frequency_eV": 4.09, "highest_plasma_frequency_eV": 4.56, "resistivity_times_mean_free_path_along_best_axis_1e-16_ohm_m2": 14.7, "resistivity_times_mean_free_path_along_worst_axis_1e-16_ohm_m2": 19.7}, "ground_state": {"method": "r²SCAN", "program": "dft", "energy_above_hull_meV_per_atom": 87, "magnetic_order": "none"}, "notes_on_the_results": {"notes": ["The plasma frequency is 4.56 eV along a, 4.28 along c and 4.09 along b, with a root mean square of 4.31. On their own k-mesh, these sums have 0.34 states per eV and atom at the Fermi level.", "The resistivity times λ is 14.7 × 10⁻¹⁶ Ω m² along a, 18.2 along c and 19.7 along b, with a harmonic mean of 17.3."]}, "run_times": {"this_property": ["r²SCAN single point with band energies, 8 runs (10 atoms, 288 k-points): from 12 s (bands at 74 k-points) to 56 s (bands at 635 k-points) on 16 vCPUs (Intel Xeon), summing to 4.0 min.", "BoltzTraP2, band interpolation and Boltzmann transport, 4 runs (10 atoms, 5 bands): from 6 s (74 irreducible k-points) to 12 s (1,269 irreducible k-points) on 4 vCPUs (AMD EPYC), summing to 31 s.", "Together these used 67 vCPU-minutes."]}}